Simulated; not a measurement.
{"formula": "NaFeZr2F11", "space_group": "C2/m", "property": "relaxed structure and formation energy", "method": {"name": "r²SCAN+U (U = 2.5 eV on Fe)", "program": "dft", "known_error": "On oxides and halides with a U in our tests, it missed measured formation enthalpies by 0.03 eV per atom and volumes by 1% on average. Its competing phases and elements may have used any of our builds. Put on one zero, their energies agreed within 0.13 meV per atom in nine of ten, but about one magnetic run in fifty ended in another state."}, "notes": ["The hull is built from a list of measured and predicted phases of these elements, in the same method. Most of those were relaxed by a learned potential and then loosely by DFT, which in a few left the potential's cell as it was.", "The energies of the metals with a U, and of O₂, F₂ and Cl₂, each have a shift that is fitted to measured formation enthalpies.", "In our tests on fluorides of Cr and Co, the method favoured the metal's higher valence by about 0.2 eV per metal atom, which bears on the energy above the hull.", "A label such as F1 counts that element's sites, in the structure's order.", "The formation energy is relative to bcc Na, Fe's fitted energy, ω-Zr (not its usual form) and F₂'s fitted energy.", "Our list of phases has no other structure of this formula, so none was compared.", "Its gap is called direct or indirect in the zone of the magnetic cell, which is twice as large as the crystal's primitive cell and folds its bands.", "In our tests on five chlorides and bromides, the gap in r²SCAN with a U was up to 1.5 eV too narrow. We have tested no fluoride, whose gap may be several eV too narrow.", "r²SCAN+U can choose the wrong magnetic order, or give one to a crystal that really has none."], "caution": "Some of these results are doubtful; see the notes after them.", "structure": {"cell": {"a": 9.152, "b": 6.764, "c": 7.823, "beta": 116.49}, "sites": [["Na", "2a", 0, 0, 0], ["Fe", "2c", 0, 0, 0.5], ["Zr", "4i", 0.4948, 0, 0.7654], ["F", "2d", 0, 0.5, 0.5], ["F", "4g", 0, 0.3294, 0], ["F", "4i", 0.2457, 0, 0.6514], ["F", "4i", 0.267, 0, 0.1068], ["F", "8j", 0.0188, 0.2078, 0.3094]], "relaxed_in": "r²SCAN+U (U = 2.5 eV on Fe)", "before_relaxation": {"source": "a measured one from the Crystallography Open Database", "space_group": "C2/m", "cell": {"a": 9.069, "b": 6.736, "c": 7.757, "beta": 116.22}, "sites": [["Na", "2a", 0, 0, 0], ["Fe", "2c", 0, 0, 0.5], ["Zr", "4i", 0.4964, 0, 0.7654], ["F", "2d", 0, 0.5, 0.5], ["F", "4g", 0, 0.3301, 0], ["F", "4i", 0.2504, 0, 0.6497], ["F", "4i", 0.2665, 0, 0.1094], ["F", "8j", 0.0143, 0.2076, 0.3095]]}}, "values": {"formation_energy_eV_per_atom": -3.64, "energy_above_hull_meV_per_atom": 3, "band_gap_eV": 3.1, "gap_is_direct": true, "least_direct_gap_eV": 3.1, "density_g_per_cm3": 3.6, "volume_Å3_per_atom": 14.45, "magnetic_order": "antiferromagnetic", "kind_of_order_is_decided_in_this_method": false, "net_moment_μB_per_formula_unit": 0.0, "dimensions_of_bonding": 3, "is_polar": false, "nearest_neighbours_Å": {"Zr–F": 1.95, "Fe–F": 2.02, "Na–F": 2.2}, "neighbours": {"Na": "8 F (2 at 2.20, 2 at 2.23 and 4 at 2.74 Å) [distorted NaF₈ hexagonal bipyramid]", "Fe": "6 F (2 at 2.02 and 4 at 2.11 Å) [FeF₆ octahedron, angles 83 to 97°]", "Zr": "7 F at 1.95 to 2.15 Å [ZrF₇ pentagonal bipyramid]", "F1": "2 Zr at 2.10 Å (180° apart)", "F2": "2 Zr at 2.15 Å and 1 Na at 2.23 Å", "F3": "1 Fe at 2.02 Å and 1 Zr at 2.04 Å (Fe–F–Zr 171°)", "F4": "1 Zr at 1.95 Å and 1 Na at 2.20 Å", "F5": "1 Zr at 2.05 Å, 1 Fe at 2.11 Å (Zr–F–Fe 146°) and 1 Na at 2.74 Å"}, "shortest_distances_of_other_pairs_Å": {"Zr–Zr": 3.63, "Na–Zr": 3.84, "Na–Fe": 3.91, "Fe–Zr": 3.98}, "lowest_mixture_of_other_formulas": [{"formula": "Na7Zr6F31", "space_group": "R3", "share_of_atoms": 0.419, "formation_energy_eV_per_atom": -3.789, "structure_is_from": "the Materials Project"}, {"formula": "ZrF4", "space_group": "P2_1/c", "share_of_atoms": 0.381, "formation_energy_eV_per_atom": -4.062, "structure_is_from": "the Materials Project"}, {"formula": "FeF2", "space_group": "P4_2/mnm", "share_of_atoms": 0.2, "formation_energy_eV_per_atom": -2.537, "structure_is_from": "the Materials Project"}], "energy_above_that_mixture_meV_per_atom": 3}, "measured": ["Measured at 293 K: a = 9.069 Å, b = 6.736 Å, c = 7.757 Å and β = 116.22° (Kettani et al., Acta Crystallographica C, 1995; COD 2004076). The relaxed volume is 2.0% larger. In the measured cell, the relaxed fractional coordinates put every atom within 0.05 Å of its measured place.", "Measured: volume 14.17 Å³/atom (293 K, diffraction)."], "notes_on_the_results": {"notes": ["A learned potential took the relaxation's first steps, and DFT finished it. Its relaxation looked for no distortion of lower symmetry, except any that an order of spins or orbitals brings. A separate calculation of its harmonic phonons, in the same method, gave an imaginary mode. That may mean that the crystal would distort at 0 K, but in a metal or a magnet it can also be only an error of that calculation. These values are for the structure as given.", "The lowest orders that were compared lie within 1 meV per magnetic atom of each other, so in this method the crystal would order only below about 10 K, if at all, unless other pairs of spins couple more strongly.", "Through its 8 F, Na shares edges with 2 Fe and 4 Zr, and corners with 2 Zr. Through its 6 F, Fe shares edges with 2 Na, and corners with 6 Zr. Through its 7 F, Zr shares edges with 2 Na and 1 Zr, and corners with 1 Na, 3 Fe and 1 Zr.", "The relaxed crystal is itself among the listed phases, one from the Materials Project, and the Materials Project or the COD lists a sample in its space group.", "The magnetic order is undecided, since the lowest states are too close to rank with confidence.", "The gap depends on the order: in r²SCAN+U and on the same k-points, another state, with a net moment of 4.0 μB per formula unit, has a gap that is 0.05 eV narrower.", "Occupations of the d shells' natural orbitals, out of 1 for each spin, with U = 2.5 eV on Fe: Fe, majority 1.00 × 3, 0.99 × 2 and minority 0.99, 0.08, 0.06, 0.02 × 2.", "The electrons with a U may settle in several states, and this is the lowest that a search found in this cell."]}, "run_times": {"relaxation_and_ground_state": ["r²SCAN+U single point, 8 runs (15 atoms): from 10 s (48 k-points, light settings) to 34 s (48 k-points, spin-polarised) on 4 vCPUs (AMD EPYC), summing to 2.7 min.", "r²SCAN+U single point, 10 runs (spin-polarised): from 12 s (30 atoms, 24 k-points, light settings) to 46 s (30 atoms, 96 k-points) on 16 vCPUs (AMD EPYC), summing to 2.9 min.", "r²SCAN+U search for the lowest filling of the orbitals, 2 runs (spin-polarised, light settings): 16 s (30 atoms, 6 k-points) and 93 s (15 atoms, 12 k-points) on 4 vCPUs (AMD EPYC).", "r²SCAN+U relaxation (15 atoms, 48 k-points, spin-polarised, 7 steps): 16 s on 16 vCPUs (AMD EPYC).", "r²SCAN+U single point with band energies, 2 runs (30 atoms, 96 k-points, spin-polarised): 44 s (bands at 29 k-points) and 61 s (bands at 113 k-points) on 16 vCPUs (AMD EPYC).", "Together these used 97 vCPU-minutes."]}}